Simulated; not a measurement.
{"formula": "Cu2ZnSiTe4", "space_group": "I-42m", "property": "surface energy and band edges", "of": {"face": "(1 1 0)", "terminations": ["Cu2Te2, with ZnSiTe2 at 2.10 Å beneath it as cut", "ZnSiTe2, with Cu2Te2 at 2.10 Å beneath it as cut"]}, "method": {"name": "r²SCAN+rVV10 on a slab, with HSE06 for the band edges that are marked so", "program": "dft", "known_error": "In our tests on ten faces, ionisation energies were on average 0.4 eV off in HSE06 and 0.8 in r²SCAN, and up to 1.1 and 1.7 too low (MgO), and seven faces' affinities 0.3 and 0.4 eV off on average, and up to 0.9 and 1.2; the surface energy is untested."}, "notes": ["The band edges given are the crystal's own.", "The surface stress is rough: in our test on one face of a metal, it went from 0.8 to 1.9 N/m with the mesh and the thickness.", "The cut breaks 4.0 Cu–Te (2.54 Å), 2.0 Si–Te (2.55 Å) and 2.0 Zn–Te (2.66 Å) bonds per nm², for the two new faces together.", "The slab's two sides differ, so its energy and stress are their means, and any pair of numbers is in the order of the terminations.", "The slab is bare and stoichiometric. A learned potential (PET-OMat) chose its cut and starting positions, from which r²SCAN+rVV10 relaxed it, with its middle held. A reconstruction may have been missed.", "The remaining notes are on the crystal's structure and ground state.", "r²SCAN+rVV10 puts Cu's and Ag's filled d levels too high, so such a compound's gap is typically 0.6 to 1.1 eV too narrow, and can close.", "With spin–orbit coupling a gap in r²SCAN+rVV10 is usually too narrow, so it needn't be nearer the real one than the gap without."], "caution": "Some of these results are doubtful; see the notes after them.", "structure": {"cell": {"a": 5.948, "c": 11.838}, "sites": [["Cu", "4d", 0, 0.5, 0.25], ["Zn", "2a", 0, 0, 0], ["Si", "2b", 0, 0, 0.5], ["Te", "8i", 0.2423, 0.2423, 0.3703]], "relaxed_in": "r²SCAN+rVV10", "starting_structure": "a calculated one from the Materials Project", "slab": {"atoms": 40, "thickness_A": 21.0, "surface_cell": {"a": 7.26, "b": 7.26, "gamma": 109.2}}}, "values": {"mean_surface_energy_J_per_m2": 0.61, "ionisation_energy_eV": [5.24, 4.96], "electron_affinity_eV": [4.74, 4.46], "ionisation_energy_hse06_eV": [5.64, 5.14], "electron_affinity_hse06_eV": [4.6, 4.1], "work_function_eV": [5.29, 5.01], "mean_tensile_surface_stress_averaged_over_directions_N_per_m": 0.7, "outer_atoms_move_out_from_slab_middle_A": [{"Te": {"least": 0.04, "greatest": 0.27}, "Cu": -0.55}, {"Te": 0.17, "Zn": -0.56, "Si": 0.07}]}, "ground_state": {"method": "r²SCAN+rVV10", "program": "dft", "energy_above_hull_meV_per_atom": 9, "magnetic_order": "none"}, "notes_on_the_results": {"notes": ["The slab has no gap, because its faces have states of their own or charge passes between them. Moments or a larger reconstruction could open a gap and lower the energy.", "HSE06 was run on a mesh that is coarse for a slab with no gap, so its band edges are less sure.", "The values leave out spin–orbit coupling, which takes the crystal's gap from 0.50 to 0.33 eV, and can move both band edges.", "Another cut of this face gives 0.69 J/m²."]}, "run_times": {"this_property": ["The learned potential PET-OMat, first guess at the structure, which DFT may not use (8 atoms): 8 s on 4 vCPUs (Intel Xeon).", "The learned potential PET-OMat, screening and relaxations of candidate slabs, 3 runs (at most 128 atoms): from 32 s (1 face) to 3.7 min (13 faces) on 16 vCPUs, summing to 5.0 min.", "r²SCAN+rVV10 relaxation in a fixed cell, 11 runs (cell with vacuum): from 1.8 min (24 atoms, 16 k-points, 4 steps) to 20 min (64 atoms, 8 k-points, 5 steps) on 16 vCPUs, summing to 90 min.", "r²SCAN+rVV10 single point, 18 runs: from 38 s (24 atoms, 25 k-points, cell with vacuum) to 9.7 min (64 atoms, 12 k-points, cell with vacuum) on 16 vCPUs, summing to 62 min.", "r²SCAN+rVV10 single point, 6 runs: from 25 s (8 atoms, 150 k-points) to 3.4 min (24 atoms, 9 k-points, cell with vacuum) on 4 vCPUs, summing to 10 min.", "r²SCAN+rVV10 single point (64 atoms, 40 k-points, cell with vacuum): 5.9 min on 32 vCPUs (AMD EPYC).", "r²SCAN+rVV10 single point with band energies, 4 runs (cell with vacuum): from 1.8 min (32 atoms, 25 k-points, bands at 28 k-points) to 12 min (40 atoms, 16 k-points, bands at 20 k-points) on 16 vCPUs, summing to 33 min.", "r²SCAN+rVV10 single point with band energies, 2 runs (8 atoms, bands at 1 k-point): 29 s (75 k-points) and 33 s (5×5×5 k-mesh) on 4 vCPUs (Intel Xeon).", "HSE06 single point with band energies (8 atoms, 75 k-points, bands at 2 k-points): 70 s on 16 vCPUs (Intel Xeon).", "HSE06 single point, 3 runs (24 atoms, 9 k-points, cell with vacuum): 5.8 to 11 min each on 16 vCPUs (AMD EPYC), summing to 24 min.", "HSE06 single point, 2 runs (48 atoms, 6 k-points, cell with vacuum): 30 to 53 min each on 32 vCPUs.", "Together these used 106 vCPU-hours.", "These runs were for 5 cuts of its faces together."]}}